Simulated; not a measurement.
{"formula": "Sr2Ti3O8", "space_group": "C2/m", "property": "refractive index and optical absorption", "method": {"name": "r²SCAN by independent particles, moved to HSE06's gap, without excitons, local fields, phonons or spin–orbit coupling", "program": "dft", "known_error": "In our tests on 54 crystals with direct gaps over 1.2 eV, it missed the refractive index measured below the gap by 3% on average, while Abbe numbers were about a quarter too high, and absorption near the edge was often only half the measured."}, "notes": ["The onsets share the error of HSE06's gap. In our tests on 35 oxides of early transition metals to which it gave over 4 eV, HSE06's gap was always wider than the measured one, mostly an edge of absorption, by 1.0 eV on average.", "The remaining notes are on the crystal's structure and ground state.", "In a wide-gap oxide of Ti, V, Nb, Ta, Mo or W, the gap in r²SCAN is typically 0 to 15% below the measured edge of absorption, by our tests."], "structure": {"cell": {"a": 11.724, "b": 6.137, "c": 5.12, "beta": 110.07}, "sites": [["Sr", "4i", 0.2758, 0, 0.832], ["Ti", "2a", 0, 0, 0], ["Ti", "4h", 0, 0.2652, 0.5], ["O", "4i", 0.0947, 0, 0.3994], ["O", "4i", 0.3988, 0, 0.5316], ["O", "8j", 0.0961, 0.2176, 0.8861]], "relaxed_in": "r²SCAN", "starting_structure": "a calculated one, made by putting other elements into a structure from the Materials Project or the Crystallography Open Database and relaxing it with the learned potential PET-OMat"}, "values": {"refractive_index_at_long_wavelengths": 2.04, "electronic_permittivity": 4.16, "refractive_index_at_589_nm": 2.09, "refractive_index_at_589_nm_by_polarisation": {"along a": 2.0, "along b": 2.13, "perpendicular to the ab plane": 2.14}, "birefringence_at_long_wavelengths": 0.121, "birefringence_at_589_nm": 0.137, "abbe_number": 27, "onset_of_direct_absorption_at_1_per_μm_eV": 4.71, "onset_above_band_gap_eV": 0.22, "onset_of_direct_absorption_at_10_per_μm_eV": 4.84, "direct_absorption_at_589_nm_per_μm": 0, "efficiency_of_an_ideal_solar_cell_0.5_μm_thick_by_direct_absorption_percent": 0.0}, "ground_state": {"method": "r²SCAN", "program": "dft", "energy_above_hull_meV_per_atom": 46, "magnetic_order": "none"}, "notes_on_the_results": {"notes": ["Every transition is moved up by 1.27 eV, which makes the least direct gap 4.67 eV, as in HSE06. The band gap in HSE06 is 4.49 eV, and without phonons nothing is absorbed between the two.", "The transition across r²SCAN's least direct gap, at Γ, is forbidden or nearly so: its Kane energy 2|p|²/m is under 0.01 eV. The first transition at that point whose mean Kane energy is 1 eV or more lies 0.85 eV higher.", "Some polarisation reaches 1 per μm at 4.70 eV, and at 4.79 eV all of them do, a spread of 0.09 eV. The first polarisation lies along b and the last at 31° from a, 90° apart.", "Up to 12 eV, the mean ε₂, smoothed, has peaks of 6.0 at 5.8 eV and 7.3 at 8.6 eV."]}, "run_times": {"this_property": ["HSE06 single point with band energies (13 atoms, 30 k-points, bands at 12 k-points): 13 s on 16 vCPUs (AMD EPYC).", "r²SCAN single point with independent-particle optics, 2 runs (13 atoms, 120 k-points): 17 s (1 k-point for the optics, 46 empty bands) and 4.8 min (64 empty bands) on 4 vCPUs (Intel Xeon).", "Together these used 24 vCPU-minutes."]}}